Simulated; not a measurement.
{"material": "amorphous Hf₉₅Al₅ oxide", "nominal_atomic_percent": {"Al": 1.68, "Hf": 31.93, "O": 66.39}, "how_its_cells_were_made": "The learned potential PET-MAD-S 1.6 cooled 6 melts of about 101 atoms (starting temperature 4300 to 4500 K) at 94 to 98 K/ps, with its pressure corrected to DFT's, to 45% of their starting temperature, and then to 300 K in a few ps. VASP, in r²SCAN+rVV10 without spin, then relaxed each glass's atoms and volume at 0 K. Springs kept the hot anions from pairing. So fast a quench leaves more disorder than a real glass has, and the composition may really crystallise or unmix.", "cell": "Number 1 of 6. One cell's values scatter about the glass's.", "atoms_in_the_cell": {"Al": 2, "Hf": 32, "O": 67}, "structure": {"method": "A learned potential's quench, last relaxed in r²SCAN+rVV10 by our DFT code.", "cubic_cell_side_angstrom": 10.756, "positions_angstrom": {"Al": [[2.73, 0.57, 2.33], [0.74, 5.7, 10.35]], "Hf": [[8.59, 7.72, 5.09], [0.87, 2.27, 0.15], [9.51, 0.69, 5.11], [4.28, 8.86, 2.46], [4.55, 1.27, 0.03], [4.73, 3.58, 4.89], [2.69, 8.34, 5.46], [6.58, 3.68, 8.26], [10.15, 3.82, 8.26], [6.51, 4.8, 2.33], [2.57, 6.0, 2.81], [7.85, 1.89, 10.71], [5.98, 6.68, 10.54], [8.34, 6.64, 8.34], [4.47, 9.48, 8.05], [3.56, 4.49, 10.4], [8.09, 4.11, 5.14], [6.7, 9.55, 10.58], [1.82, 9.06, 0.13], [8.35, 10.16, 7.81], [9.59, 4.23, 1.58], [3.44, 5.81, 7.83], [3.1, 0.81, 5.32], [0.45, 5.93, 5.52], [9.04, 7.68, 1.35], [9.87, 0.01, 1.65], [6.36, 1.24, 2.81], [5.56, 6.82, 5.47], [6.26, 10.26, 5.24], [0.59, 8.18, 8.08], [1.09, 0.61, 7.72], [0.99, 2.92, 4.49]], "O": [[9.86, 1.33, 0.04], [6.61, 8.33, 4.66], [10.17, 5.86, 8.75], [5.19, 4.99, 0.77], [6.38, 3.39, 6.25], [1.45, 9.43, 6.59], [1.07, 7.4, 9.92], [1.83, 6.81, 6.89], [6.52, 5.43, 4.42], [5.97, 8.31, 9.03], [0.92, 1.2, 5.73], [7.75, 3.78, 0.81], [6.33, 0.64, 0.83], [10.26, 6.06, 1.01], [10.69, 8.96, 1.02], [10.59, 4.01, 10.38], [0.27, 2.94, 2.06], [4.11, 4.79, 3.27], [8.45, 4.58, 7.21], [2.91, 2.95, 5.46], [6.4, 10.35, 7.24], [1.56, 7.22, 4.26], [4.96, 1.39, 4.87], [6.27, 3.13, 3.49], [9.28, 5.74, 5.05], [9.69, 0.71, 7.21], [0.46, 4.16, 6.47], [5.51, 8.31, 0.98], [8.49, 9.69, 5.74], [2.11, 5.2, 0.93], [8.47, 4.47, 3.13], [4.24, 9.78, 5.85], [7.92, 7.59, 10.26], [4.33, 1.59, 2.03], [2.0, 4.99, 9.1], [2.89, 10.01, 3.72], [7.27, 6.47, 1.62], [4.16, 6.39, 9.63], [3.48, 10.19, 1.05], [7.87, 0.1, 9.57], [3.07, 0.67, 7.44], [6.89, 5.46, 9.14], [5.64, 10.16, 3.22], [4.51, 4.15, 8.5], [2.7, 7.76, 1.65], [9.28, 8.52, 8.36], [9.21, 7.86, 3.28], [4.33, 5.25, 6.06], [10.23, 7.57, 6.34], [0.72, 2.25, 8.78], [8.29, 1.44, 2.0], [2.15, 1.67, 3.53], [1.28, 0.47, 1.15], [1.18, 4.83, 3.85], [7.53, 0.92, 4.53], [5.04, 10.55, 9.63], [7.27, 6.97, 6.67], [2.92, 8.93, 9.12], [5.94, 2.47, 9.85], [4.22, 7.6, 6.92], [8.41, 2.84, 8.94], [8.22, 9.57, 1.26], [10.35, 0.0, 3.54], [9.6, 2.72, 4.87], [2.92, 2.52, 10.58], [0.65, 9.98, 9.13], [4.13, 7.45, 4.01]]}}, "density": {"method": "The volume that VASP's r²SCAN+rVV10 gave after the learned potential's quench.", "known_error": "It was 4% from the measured density (root mean square) in 45 oxide glasses and dense films.", "g_per_cm3": 9.12}, "thermal_conductivity": {"method": "Calculated by the harmonic theory of Allen and Feldman, in r²SCAN+rVV10 without spin, by our plane-wave PAW DFT code. That relaxed the cell's atoms again at its volume, to 0.003 eV/Å, and found its force constants by perturbation theory, at 500 eV and Γ. They were interpolated to 4×4×4 wavevectors, with the long-ranged forces of the Born charges. A mode's diffusivity sums its couplings to the others by the heat flux, and we gave that sum's delta function a Gaussian's standard deviation of 1.1 meV, which is four spacings of the lower half of the modes. The modes have Bose–Einstein statistics, and the structure is frozen at every temperature. Anharmonicity, the long free paths of sound waves, any electrons' heat and a film's interfaces are left out.", "known_error": "It usually reads low, and it failed its check on films. For about 55 bulk oxide glasses at room temperature, it gave a median 0.8 of the measured value, and 0.65 to 1.1 for eight in ten. About a quarter of those were measured as diffusivities, which we multiplied by our own heat capacities. For 19 oxide and nitride films the median was 0.8 too, but that range was 0.5 to 1.6, and it predicted the changes between one laboratory's films no better than assuming none. In–Zn and In–Ga–Zn oxides read 0.45 to 0.75, and no oxide of Hf or Zr could be checked. Other temperatures are nearly unchecked, and the cold values can be much lower still, as Si₃N₄'s was at 100 K.", "cautions": ["Some of these results are doubtful; see the notes after them."], "at_300_k_w_per_m_k": 0.852, "along_x_y_and_z_at_300_k_w_per_m_k": [0.802, 0.873, 0.88], "by_temperature_w_per_m_k": {"100 K": 0.412, "150 K": 0.573, "200 K": 0.696, "250 K": 0.787, "300 K": 0.852, "400 K": 0.933, "500 K": 0.978, "600 K": 1.01}, "notes_on_the_results": {"cautions": ["In this cell, the Bragg reflections are near or over our limit for a glass, so there may be some crystalline order."]}}, "dielectric_response": {"method": "Perturbation theory in r²SCAN+rVV10 by our DFT code, on a shifted 2×2×2 mesh, with the ions' part from the harmonic modes at Γ. One soft mode can dominate that part in a cell.", "known_error": "These weren't themselves checked against measurements. In 356 oxide cells both constants were a median 2% above those of a method in VASP, whose static constant erred by about 25% against measured oxides. That one was 1.6 to 1.8 times too high for five of nine films with much La or Zr, and only 0.4 to 0.6 of the four highest measured constants, those of Nb₂O₅, SrTa₂O₆, LaLuO₃ and a bismuth borate.", "electronic_dielectric_constant": 4.28, "static_dielectric_constant": 19.6, "mean_born_charges_e": {"Al": 3.28, "Hf": 4.97, "O": -2.47}}, "run_times": ["r²SCAN+rVV10 relaxation, perturbation theory with a field and Allen–Feldman sums in our DFT code (101 atoms): 1,100 s on 16 vCPUs (AMD EPYC)."]}